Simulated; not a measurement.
{"formula": "Sc3AuO", "space_group": "I4/mcm", "property": "Bader charges", "method": {"name": "r²SCAN, with Bader's analysis of the density", "program": "our DFT code", "known_error": "In our tests on over 100 crystals, our DFT code's and VASP's mean charges of an element differed by 0.01 e in the median, and by about 0.3 e at most, in perchlorates, where our DFT code's match a calculation with all the electrons."}, "notes": ["A Bader charge is not an oxidation state: in a salt it's usually smaller, and in an alloy it also counts how the atoms share the space.", "Our own script averages the atoms' charges, and gives any maximum of the density on a bond between two like atoms of a non-metal or metalloid to those atoms.", "Electrons between the atoms, as in an electride, count as an atom's unless the density has a maximum there.", "The values leave out spin–orbit coupling."], "structure": {"cell": {"a": 6.121, "c": 8.853}, "sites": [["Sc", "4a", 0, 0, 0.25], ["Sc", "8h", 0.1991, 0.6991, 0], ["Au", "4b", 0, 0.5, 0.25], ["O", "4c", 0, 0, 0]], "relaxed_in": "r²SCAN", "starting_structure": "a calculated one from the Open Quantum Materials Database"}, "values": {"mean_charges_e": {"Sc": 1.53, "Au": -3.03, "O": -1.56}, "mean_basin_volumes_Å3": {"Sc": 11.3, "Au": 36.9, "O": 12.0}}, "ground_state": {"method": "r²SCAN", "program": "our DFT code", "energy_above_hull_meV_per_atom": 0, "magnetic_order": "none"}, "run_times": {"this_property": ["Our DFT code, r²SCAN single point with Bader charges (10 atoms, 8×8×8 k-mesh): 20 s on 4 vCPUs (AMD EPYC)."]}}